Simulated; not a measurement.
{"formula": "Rb3Na2TlBi2", "space_group": "P3m1", "property": "spin–orbit splittings at the band edges", "method": {"name": "r²SCAN with spin–orbit coupling", "program": "dft", "known_error": "In our tests on 11 semiconductors with no atom heavier than tellurium, r²SCAN's split-off energies were typically 5% under the measured ones (in Carrier and Wei, arXiv:cond-mat/0403409), while its gaps are usually too narrow, and its spin splittings have had only one test against measurement (Sakano et al., arXiv:1205.3005)."}, "notes": ["The bands, and so the gap, were made self-consistent with spin–orbit coupling, with no atom moved.", "Coordinates of k are in the reciprocal axes of the conventional cell.", "The remaining notes are on the crystal's structure and ground state.", "The ground state's two gaps alone don't show whether spin–orbit coupling has inverted the bands.", "Without spin–orbit coupling, the gap in r²SCAN+rVV10 of a compound of Pb, Bi or Po can be far wider than the real one, as it is in PbTe and Bi₂Te₃.", "With spin–orbit coupling a gap in r²SCAN+rVV10 is usually too narrow, unless the bands are inverted, so it needn't be nearer the real one than the gap without."], "caution": "Some of these results are doubtful; see the notes after them.", "values": {"r²SCAN_gap_without_the_coupling_eV": 0.69, "r²SCAN_gap_with_the_coupling_eV": 0.36, "valence_top_at": "K", "conduction_bottom_at": "near k = (0.08, 0.08, 0.5)", "valence_spin_splitting_meV": 190, "conduction_spin_splitting_meV": 480, "conduction_spin_splitting_coefficient_α_eV_Å": 1.4}, "structure": {"cell": {"a": 5.643, "c": 11.551}, "sites": [["Rb", "1a", 0, 0, 0], ["Rb", "1a", 0, 0, 0.3346], ["Rb", "1b", "1/3", "2/3", 0.5161], ["Na", "1c", "2/3", "1/3", 0.1638], ["Na", "1c", "2/3", "1/3", 0.7201], ["Tl", "1b", "1/3", "2/3", 0.8326], ["Bi", "1a", 0, 0, 0.6819], ["Bi", "1b", "1/3", "2/3", 0.1699]], "relaxed_in": "r²SCAN+rVV10", "starting_structure": "a calculated one from the Open Quantum Materials Database"}, "ground_state": {"method": "r²SCAN+rVV10", "program": "dft", "energy_above_hull_meV_per_atom": 45, "magnetic_order": "none"}, "notes_on_the_results": {"notes": ["In so narrow a gap the coupling may have inverted the bands, which this calculation doesn't check.", "Without the coupling, neither edge is a threefold level that lies clear of the other bands, so no split-off energy is given.", "Spins at the valence edge: the band's two branches lie 189 meV apart, with their spins along [0 0 1]. The edge is a valley away from the k-points at which time reversal makes them meet, so it has no linear coefficient.", "Spins at the conduction edge: the band's two branches lie 476 meV apart. The edge lies 0.186 Å⁻¹ from A, where time reversal makes them meet, and 147 meV lower than the band there. Near A they part by 2αk, with a linear coefficient α of 1.45 eV Å across [0 0 1] and next to nothing along it. The spins circle round the point at right angles to k, in Rashba's pattern. Their component along any one axis makes up at most 50% of their squared length, with each direction of k weighted by its splitting squared. Rashba's pattern makes up 100% of the spins' squared length, with the same weights."]}, "run_times": {"this_property": ["r²SCAN single point, 2 runs (8 atoms): 8 s (36 k-points) and 20 s (196 k-points) on 4 vCPUs (Intel Xeon).", "r²SCAN single point with band energies, 3 runs (8 atoms, 72 k-points): from 16 s (bands at 12 k-points) to 30 s (bands at 69 k-points) on 4 vCPUs (Intel Xeon), summing to 66 s.", "r²SCAN+SOC single point with band energies (8 atoms, 75 k-points, with a search for the band edges over many further k-points): 41 s on 16 vCPUs (Intel Xeon).", "Together these used 17 vCPU-minutes."]}}